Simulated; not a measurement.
{"formula": "V4O3F9", "space_group": "P1", "property": "band gap", "method": {"name": "HSE06, without phonons or spin–orbit coupling", "program": "dft", "known_error": "In our tests on seven magnetic oxides of Ti or V, HSE06's gap was 0.9 to 2.2 eV wider than the measured one."}, "notes": ["The least direct gap is taken within one spin.", "Excitations within a partly filled d shell can absorb light far below this gap.", "Coordinates of k are in the reciprocal axes of the conventional cell.", "The remaining notes are on the crystal's structure and ground state.", "r²SCAN+U can choose the wrong magnetic order, or give one to a crystal that really has none."], "caution": "The crystal's structure or ground state is in some doubt; see the notes after the results.", "structure": {"cell": {"a": 5.107, "b": 5.287, "c": 9.003, "alpha": 73.33, "beta": 89.65, "gamma": 61.3}, "sites": [["V", "1a", 0, 0, 0], ["V", "1a", 0.226, 0.4855, 0.7505], ["V", "1a", 0.5338, 0.9786, 0.5052], ["V", "1a", 0.7694, 0.5162, 0.2477], ["O", "1a", 0.107, 0.2508, 0.8369], ["O", "1a", 0.8925, 0.7521, 0.5828], ["O", "1a", 0.8944, 0.7462, 0.165], ["F", "1a", 0.0208, 0.7642, 0.8701], ["F", "1a", 0.0831, 0.249, 0.4242], ["F", "1a", 0.3912, 0.7672, 0.6661], ["F", "1a", 0.4175, 0.7249, 0.0826], ["F", "1a", 0.4649, 0.2665, 0.6167], ["F", "1a", 0.5179, 0.7488, 0.3754], ["F", "1a", 0.5807, 0.2485, 0.3282], ["F", "1a", 0.5846, 0.276, 0.9142], ["F", "1a", 0.9801, 0.2295, 0.134]], "relaxed_in": "r²SCAN+U (U = 1 eV on V)", "starting_structure": "a calculated one from the Materials Project"}, "values": {"band_gap_eV": 2.61, "gap_type": "indirect, but nearly direct", "valence_top_at": "zone-boundary point k = (0.5, 0.5, 0)", "conduction_bottom_at": "zone-boundary point k = (0, 0, 0.5)", "least_direct_gap_eV": 2.64, "least_direct_gap_at": "zone-boundary point k = (0, 0.5, 0.5)", "sizes_of_the_largest_moments_within_atomic_spheres_μB": {"V": 1.44, "O": 0.17}}, "ground_state": {"method": "r²SCAN+U", "program": "dft", "energy_above_hull_meV_per_atom": 0, "band_gap_eV": 1.43, "magnetic_order": "ferromagnetic", "kind_of_order_is_decided_in_this_method": false}, "notes_on_the_results": {"notes": ["Both edges belong to the majority spin.", "The remaining notes are on the crystal's structure and ground state.", "The magnetic order is undecided, since the lowest states are too close to rank with confidence."]}, "run_times": {"this_property": ["HSE06 single point with band energies (16 atoms, 32 k-points, bands at 2 k-points, spin-polarised): 95 s on 16 vCPUs (Intel Xeon)."]}}